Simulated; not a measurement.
{"material": "amorphous Sb₆₀Se₄₀", "family": "selector and phase-change alloys", "design": {"base": "Sb", "second": "Se", "second_percent": 40, "third": null, "third_percent": 0, "fourth": null, "fourth_percent": 0}, "nominal_atomic_percent": {"Sb": 60.0, "Se": 40.0}, "method": "One cell of this glass, which learned potentials quenched from the melt and DFT then relaxed. One cell's values scatter about the glass's. The melts were cooled under a load, which was chosen to bring six trial glasses near their measured densities. So fast a quench leaves more disorder than a real glass has, and the composition may really crystallise or unmix. The cells were relaxed in r²SCAN+rVV10 at one k-point, without spin, first by VASP and then more tightly by our DFT code, which moved this cell's atoms by up to 0.65 Å. The density, the neighbours, the spectrum and HSE06's levels are our DFT code's, of the cells as it left them. The moduli, the formation energy and any dielectric constant are VASP's, of the cells as VASP had left them. A cell counts as relaxed if no force is over 0.15 eV/Å. A learned potential proposes how the ions follow a strain or a field, and directions in which it slides are pinned. That can leave one cell's modulus a fifth too high. The moduli are Voigt's averages, an upper bound. Neighbours are counted within 0.4 Å of the sum of their covalent radii but not across four-membered rings, and their means are over the atoms. The mean bond length averages each kind of bond's median. The formation energy is from the elements' crystals and molecules, whose runs had their own cutoff and k-meshes, with no correction. The electrons' responses are plain r²SCAN's. The spectrum is our DFT code's, of independent electrons on a 2×2×2 mesh, with the empty bands raised by HSE06's shift. Tauc's line is fitted where α is 100,000 to 400,000 per cm. The index is at 1550 nm, from that spectrum alone. The index leaves out the defects' absorption, below the Tauc gap or under 0.25 eV in r²SCAN. A nearly gapless cell's index can be a fifth from the others'. In plain r²SCAN this cell's gap is 0.50 eV at Γ, but 0.34 eV on the spectrum's mesh, so a gap at Γ overstates its band gap.", "check_against_measurements": {"summary": "Against measurements on chalcogenide films and glasses, this method's mean error, and its root-mean-square error in a change, were: density 3% low and 4% (32 cases, and 1 with no value); Young's modulus 14% low and 20% (32 cases); index 7% high and 11% (18 cases); dielectric constant κ 4% high and 24% (8 cases, and 2 with no value); Tauc gap 22% low and 29% (27 cases). Over amorphous materials of all sorts, they were 1% high and 2% for 50 bond lengths, and 1% high and 13% for 53 coordination numbers. Between like materials the Tauc gap did no better than predicting no change. There were too few cases to judge dielectric constant κ. No formation energy or thermal conductivity was compared. The check didn't have our DFT code's relaxation, spectra and levels, so the errors with those are untested.", "properties": {"density": {"bar": "met", "least_change_taken_as_resolved": "10%"}, "Young's modulus": {"bar": "missed, with an error in a change of 20%, against a bar of 13% and 44% for predicting no change", "least_change_taken_as_resolved": "22%"}, "refractive index": {"bar": "missed, with an error in a change of 11%, against a bar of 3.5% and 22% for predicting no change", "least_change_taken_as_resolved": "13%"}, "mean bond length": {"bar": "missed, with an error in a change of 2.7% among films, against a bar of 2% and 22% for predicting no change", "least_change_taken_as_resolved": "4%"}, "mean coordination number": {"bar": "missed, with an error in a change of 13% (15% among films), against a bar of 10% and 69% for predicting no change", "least_change_taken_as_resolved": "17%"}}, "failed": {"Tauc gap, between like materials": "an error in a change of 29%, against a bar of 9% and 24% for predicting no change"}}, "atoms_in_the_cell": {"Sb": 60, "Se": 40}, "density_g_per_cm3": 5.575, "youngs_modulus_gpa": null, "mean_coordination": 2.74, "mean_bond_length_angstrom": 2.738, "formation_energy_ev_per_atom": -0.065, "refractive_index": 4.533, "tauc_gap_ev": 0.647, "bulk_modulus_gpa": null, "shear_modulus_gpa": null, "hse06_gap_between_levels_at_gamma_ev": 0.707, "failures": ["It gave no response to a field. As VASP had left it, its Born charges missed their sum rule by over 0.1 e an atom, as a stalled run's can, and it is left out."], "structure_from_the_learned_potential": {"cubic_cell_side_angstrom": 14.318, "positions_angstrom": {"Sb": [[2.42, 4.421, 13.042], [3.591, 12.687, 13.071], [3.783, 9.846, 10.367], [13.243, 13.323, 1.664], [1.986, 0.847, 9.044], [13.396, 7.834, 13.46], [10.146, 12.827, 12.722], [5.204, 10.498, 4.62], [7.259, 13.576, 11.453], [12.088, 1.845, 8.771], [8.757, 4.114, 4.03], [0.545, 3.217, 6.096], [1.436, 14.255, 6.324], [10.343, 6.578, 5.577], [12.35, 7.87, 7.335], [10.011, 4.646, 0.187], [7.157, 4.732, 7.565], [3.131, 1.709, 0.537], [6.096, 6.125, 11.249], [12.657, 1.038, 4.203], [13.734, 7.775, 3.565], [7.458, 12.292, 4.922], [9.803, 0.189, 8.11], [6.465, 3.293, 0.788], [11.192, 6.683, 10.725], [13.286, 9.961, 10.694], [12.862, 12.082, 13.423], [8.583, 8.231, 7.072], [9.422, 10.987, 6.641], [13.428, 5.947, 1.365], [13.317, 12.229, 8.897], [0.154, 10.149, 2.15], [2.348, 14.054, 2.511], [9.059, 4.952, 9.974], [10.769, 12.364, 2.827], [3.6, 7.552, 12.059], [3.58, 3.962, 3.17], [1.699, 8.799, 14.268], [6.762, 12.454, 1.3], [5.423, 12.109, 8.608], [11.633, 9.822, 0.317], [10.52, 9.09, 9.222], [5.291, 7.005, 2.334], [3.484, 5.81, 5.46], [1.29, 6.257, 11.073], [7.603, 8.898, 13.694], [0.127, 2.713, 12.487], [0.944, 10.047, 6.292], [7.22, 8.623, 3.838], [11.739, 10.617, 4.997], [3.051, 8.573, 7.79], [11.838, 1.453, 0.904], [1.94, 5.937, 1.098], [5.694, 2.351, 8.48], [10.931, 8.381, 3.42], [10.758, 4.153, 7.699], [1.609, 10.789, 12.003], [10.699, 2.776, 11.132], [5.34, 2.103, 4.704], [2.855, 4.855, 9.069]], "Se": [[9.026, 13.716, 0.692], [9.85, 6.866, 13.241], [8.248, 10.294, 2.097], [1.67, 11.132, 3.986], [9.94, 10.018, 12.638], [13.165, 13.88, 6.311], [7.575, 1.99, 2.722], [14.137, 2.652, 0.79], [5.463, 9.43, 6.963], [0.741, 3.117, 9.335], [5.348, 6.535, 8.816], [0.925, 5.757, 5.991], [1.403, 2.641, 3.664], [8.692, 2.628, 6.443], [10.236, 0.167, 4.304], [0.321, 8.529, 9.026], [4.422, 3.349, 10.553], [4.973, 8.694, 0.467], [6.531, 5.197, 4.915], [5.508, 0.89, 14.175], [8.267, 3.111, 13.248], [4.385, 14.071, 4.106], [12.517, 4.452, 12.227], [0.282, 13.801, 10.495], [10.949, 12.753, 9.83], [7.754, 11.686, 9.741], [8.178, 5.679, 1.767], [6.437, 11.333, 13.268], [12.86, 5.644, 8.643], [7.093, 8.527, 11.14], [2.133, 12.029, 7.537], [3.377, 11.961, 1.266], [11.822, 0.783, 12.718], [12.395, 3.481, 5.047], [3.644, 2.716, 6.797], [4.866, 14.007, 10.423], [1.767, 0.22, 13.207], [6.469, 13.792, 6.826], [3.272, 7.869, 3.861], [8.351, 1.301, 9.98]]}}, "structure_relaxed_by_dft": {"cubic_cell_side_angstrom": 14.607, "positions_angstrom": {"Sb": [[2.491, 4.509, 13.549], [3.671, 12.966, 13.486], [3.867, 10.177, 10.579], [13.302, 13.627, 1.553], [1.925, 0.836, 9.364], [13.511, 8.048, 13.658], [10.291, 13.07, 12.876], [5.413, 11.015, 4.829], [7.288, 13.853, 11.642], [12.229, 1.919, 9.07], [8.878, 4.119, 4.121], [0.537, 3.445, 6.127], [1.443, 0.158, 6.55], [10.636, 6.91, 5.595], [12.82, 7.988, 7.16], [10.056, 4.804, 0.201], [7.231, 4.53, 7.881], [3.036, 1.663, 0.741], [6.235, 6.321, 11.229], [13.057, 1.039, 4.23], [13.96, 7.965, 3.45], [7.738, 12.714, 4.937], [9.948, 0.236, 8.43], [6.467, 3.354, 0.888], [11.601, 6.767, 10.489], [13.418, 10.211, 10.665], [12.974, 12.284, 13.64], [8.551, 8.592, 6.615], [9.623, 11.258, 6.624], [13.597, 6.18, 1.244], [13.559, 12.555, 9.033], [0.201, 10.372, 2.169], [2.364, 14.218, 2.676], [9.283, 5.166, 9.923], [10.915, 12.697, 2.908], [3.915, 7.813, 12.248], [3.762, 3.925, 3.482], [1.522, 8.986, 14.51], [6.987, 12.367, 1.217], [5.548, 12.42, 8.63], [11.742, 10.008, 0.214], [11.113, 9.263, 9.087], [5.578, 6.879, 2.672], [3.602, 5.752, 5.762], [1.594, 6.361, 11.51], [7.878, 8.901, 13.69], [0.152, 2.82, 12.899], [0.895, 10.604, 6.518], [7.222, 8.966, 3.973], [11.968, 10.919, 4.993], [2.665, 8.921, 8.247], [11.888, 1.425, 0.745], [1.865, 6.248, 1.114], [5.7, 2.06, 9.017], [11.179, 8.657, 3.407], [10.942, 4.105, 7.725], [1.752, 11.095, 12.284], [10.964, 2.955, 11.442], [5.401, 2.042, 5.02], [2.826, 4.86, 9.332]], "Se": [[9.063, 13.831, 0.566], [9.96, 6.829, 13.303], [8.471, 10.299, 2.11], [1.814, 11.079, 4.096], [10.092, 10.236, 12.786], [13.487, 14.24, 6.385], [7.678, 2.133, 2.855], [14.158, 2.709, 0.855], [5.626, 10.099, 7.234], [0.752, 3.132, 9.727], [5.547, 6.573, 8.752], [0.997, 5.957, 5.835], [1.458, 2.808, 3.75], [8.918, 2.558, 6.714], [10.588, 0.296, 4.316], [0.387, 8.448, 9.488], [4.446, 3.495, 10.844], [5.14, 8.135, 0.555], [6.879, 5.354, 5.356], [5.491, 1.019, 0.131], [8.253, 3.246, 13.652], [4.426, 14.374, 4.25], [12.902, 4.582, 12.361], [0.303, 13.914, 10.755], [11.207, 12.971, 10.032], [7.803, 12.019, 9.874], [8.503, 5.85, 2.041], [6.445, 11.306, 13.532], [13.188, 5.743, 8.588], [7.386, 8.673, 11.137], [2.438, 12.47, 7.376], [3.371, 12.165, 1.371], [12.033, 0.81, 12.832], [12.688, 3.491, 5.193], [3.804, 2.452, 7.176], [4.918, 14.57, 10.731], [1.802, 0.182, 13.593], [6.708, 14.113, 6.893], [3.732, 7.898, 4.3], [8.553, 1.276, 10.382]]}}, "structure_as_vasp_had_left_it": {"cubic_cell_side_angstrom": 14.586, "positions_angstrom": {"Sb": [[2.467, 4.505, 13.551], [3.655, 13.005, 13.33], [3.863, 10.117, 10.486], [13.271, 13.62, 1.579], [1.942, 0.853, 9.34], [13.504, 7.985, 13.727], [10.279, 12.983, 12.807], [5.445, 10.837, 4.698], [7.292, 13.799, 11.597], [12.221, 1.892, 9.049], [8.842, 4.119, 4.163], [0.514, 3.414, 6.123], [1.412, 0.141, 6.535], [10.566, 6.921, 5.698], [12.868, 7.923, 7.183], [10.144, 4.84, 0.239], [7.225, 4.542, 7.909], [3.1, 1.709, 0.684], [6.207, 6.281, 11.237], [12.991, 1.012, 4.281], [13.97, 8.064, 3.54], [7.699, 12.64, 4.893], [9.929, 0.224, 8.382], [6.559, 3.37, 0.877], [11.573, 6.805, 10.559], [13.7, 10.192, 10.825], [12.952, 12.252, 13.661], [8.827, 8.683, 7.178], [9.653, 11.391, 6.645], [13.651, 6.177, 1.402], [13.584, 12.485, 9.073], [0.181, 10.438, 2.144], [2.348, 14.226, 2.587], [9.283, 5.155, 9.983], [10.864, 12.652, 2.9], [3.894, 7.804, 12.218], [3.675, 3.975, 3.359], [1.549, 9.001, 14.501], [6.936, 12.391, 1.194], [5.524, 12.361, 8.588], [11.68, 9.968, 0.237], [11.105, 9.242, 9.035], [5.636, 6.913, 2.712], [3.527, 5.783, 5.67], [1.548, 6.356, 11.514], [7.743, 8.918, 13.693], [0.099, 2.831, 12.925], [0.911, 10.569, 6.442], [7.407, 8.887, 3.961], [11.963, 10.919, 5.014], [2.755, 8.898, 8.093], [11.826, 1.438, 0.753], [1.947, 6.242, 1.172], [5.661, 2.109, 8.916], [11.132, 8.639, 3.462], [10.941, 4.118, 7.752], [1.72, 11.028, 12.187], [10.915, 2.898, 11.418], [5.348, 2.061, 4.924], [2.788, 4.857, 9.321]], "Se": [[9.063, 13.774, 0.541], [9.859, 6.862, 13.329], [8.397, 10.276, 1.98], [1.794, 11.223, 4.039], [10.075, 10.212, 12.751], [13.43, 14.175, 6.435], [7.643, 2.105, 2.887], [14.093, 2.748, 0.896], [5.578, 10.028, 7.155], [0.729, 3.127, 9.721], [5.509, 6.522, 8.752], [0.914, 5.932, 5.761], [1.438, 2.72, 3.76], [8.911, 2.566, 6.723], [10.521, 0.272, 4.324], [0.452, 8.455, 9.426], [4.417, 3.466, 10.812], [5.185, 7.89, 0.388], [6.801, 5.316, 5.377], [5.534, 1.028, 0.055], [8.432, 3.145, 13.701], [4.355, 14.339, 4.238], [12.801, 4.576, 12.382], [0.283, 13.972, 10.743], [11.219, 12.968, 10.026], [7.817, 11.983, 9.797], [8.445, 5.774, 2.028], [6.367, 11.35, 13.464], [13.174, 5.714, 8.68], [7.336, 8.644, 11.109], [2.399, 12.443, 7.403], [3.422, 12.212, 1.253], [12.046, 0.808, 12.83], [12.625, 3.482, 5.203], [3.751, 2.563, 7.101], [4.905, 14.471, 10.725], [1.83, 0.282, 13.484], [6.62, 14.058, 6.812], [3.657, 7.938, 4.204], [8.489, 1.28, 10.31]]}}, "notes_on_the_results": {"why_null": "Values of youngs_modulus_gpa, bulk_modulus_gpa and shear_modulus_gpa that aren't known to be sound are left out."}, "run_times": ["melt and quench on a learned NEP in LAMMPS, and an anneal on PET-MAD-S 1.6, 6 runs (100 atoms): 689 to 1,002 s each on 4 vCPUs (AMD EPYC, Intel Xeon).", "r²SCAN+rVV10 relaxation in our DFT code, 6 runs (100 atoms): 80 to 517 s each on 8 vCPUs (AMD EPYC, Intel Xeon).", "r²SCAN optical spectrum and HSE06 levels in our DFT code, 6 runs (100 atoms): 121 to 224 s each on 16 vCPUs (AMD EPYC, Intel Xeon)."]}